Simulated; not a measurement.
{"formula": "SiP2O7", "space_group": "P2_1/c", "property": "Bader charges", "method": {"name": "r²SCAN, with Bader's analysis of the density", "program": "our DFT code", "known_error": "In our tests on over 100 crystals, our DFT code's and VASP's mean charges of an element differed by 0.01 e in the median, and by about 0.3 e at most, in perchlorates, where our DFT code's match a calculation with all the electrons."}, "notes": ["A Bader charge is not an oxidation state: in a salt it's usually smaller, and in an alloy it also counts how the atoms share the space.", "Our own script averages the atoms' charges, and gives any maximum of the density on a bond between two like atoms of a non-metal or metalloid to those atoms.", "The remaining notes are on the crystal's structure and ground state.", "The gap in r²SCAN is typically 20 to 30% too narrow, by our tests."], "structure": {"cell": {"a": 4.743, "b": 6.336, "c": 14.761, "beta": 90.08}, "sites": [["Si", "4e", 0.2501, 0.0827, 0.1352], ["P", "4e", 0.2544, 0.1912, 0.9274], ["P", "4e", 0.2616, 0.6057, 0.8316], ["O", "4e", 0.048, 0.7415, 0.3685], ["O", "4e", 0.0506, 0.634, 0.5913], ["O", "4e", 0.1631, 0.0071, 0.2472], ["O", "4e", 0.2879, 0.0634, 0.4107], ["O", "4e", 0.339, 0.1678, 0.0253], ["O", "4e", 0.4509, 0.2049, 0.6796], ["O", "4e", 0.4552, 0.0821, 0.863]], "relaxed_in": "r²SCAN", "starting_structure": "a measured one from the Crystallography Open Database"}, "values": {"mean_charges_e": {"Si": 3.4, "P": 3.94, "O": -1.61}, "mean_basin_volumes_Å3": {"Si": 2.4, "P": 2.7, "O": 14.5}}, "ground_state": {"method": "r²SCAN", "program": "our DFT code", "energy_above_hull_meV_per_atom": 0, "magnetic_order": "none"}, "run_times": {"this_property": ["Our DFT code, r²SCAN single point with Bader charges (40 atoms, 84 k-points): 32 s on 16 vCPUs (AMD EPYC)."]}}